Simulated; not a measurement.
{"formula": "CaLa2ZrAs4", "space_group": "P2/m", "property": "electric field gradients and quadrupole couplings", "method": {"name": "r²SCAN+rVV10", "program": "dft", "known_error": "In our tests on 74 crystals, 83 quadrupole couplings of various elements lay typically 10% from the measured ones, and within 25% four times in five, though small ones can be far off."}, "notes": ["The gradients are for atoms at rest. Vzz is the tensor's principal value of largest size. A coupling is the size of eQVzz/h, for the isotope's tabulated quadrupole moment Q (Stone, IAEA, INDC(NDS)-0833, 2021). A site's number counts its element's sites in the structure's order."], "values": {"sites": {"Ca": {"Vzz_1e21_V_per_m2": 0.29, "asymmetry": 0.65, "isotope": "43Ca", "quadrupole_coupling_size_MHz": 0.29, "highest_NQR_line_MHz": 0.059}, "La1": {"Vzz_1e21_V_per_m2": -1.85, "asymmetry": 0.29, "isotope": "139La", "quadrupole_coupling_size_MHz": 9.19, "highest_NQR_line_MHz": 1.95}, "La2": {"Vzz_1e21_V_per_m2": 1.74, "asymmetry": 0.23, "isotope": "139La", "quadrupole_coupling_size_MHz": 8.67, "highest_NQR_line_MHz": 1.85}, "Zr": {"Vzz_1e21_V_per_m2": -3.63, "asymmetry": 0.24, "isotope": "91Zr", "quadrupole_coupling_size_MHz": 15.5, "highest_NQR_line_MHz": 4.58}, "As1": {"Vzz_1e21_V_per_m2": -4.82, "asymmetry": 0.15, "Vzz_axis": "along its bonds to Ca and La", "isotope": "75As", "quadrupole_coupling_size_MHz": 36.2, "highest_NQR_line_MHz": 18.2}, "As2": {"Vzz_1e21_V_per_m2": 2.74, "asymmetry": 0.09, "Vzz_axis": "along its bonds to La and Zr", "isotope": "75As", "quadrupole_coupling_size_MHz": 20.6, "highest_NQR_line_MHz": 10.3}}}, "structure": {"cell": {"a": 7.186, "b": 4.182, "c": 7.292, "beta": 109.22}, "sites": [["Ca", "1a", 0, 0, 0], ["La", "1e", 0.5, 0.5, 0], ["La", "1g", 0.5, 0, 0.5], ["Zr", "1f", 0, 0.5, 0.5], ["As", "2m", 0.2257, 0, 0.7315], ["As", "2n", 0.2325, 0.5, 0.2591]], "relaxed_in": "r²SCAN+rVV10", "starting_structure": "a calculated one from the Alexandria database"}, "ground_state": {"method": "r²SCAN+rVV10", "program": "dft", "energy_above_hull_meV_per_atom": 65, "magnetic_order": "none"}, "notes_on_the_results": {"notes": ["By Löwdin's projections, As1's p orbital along the axis of Vzz holds 1.35 electrons, and the two across it 1.31 each on average; As2's p orbital along the axis of Vzz holds 1.32 electrons, and the two across it 1.34 each on average. These counts move charge from anions to cations, so they compare only between sites with like neighbours, and to about 0.03 electron. In our tests an imbalance of under 0.2 electron followed the gradient poorly.", "At Ca, La1, La2 and Zr, a coarser mesh of k-points may change the gradient by up to a quarter, or by 0.04 × 10²¹ V/m² where it is small."]}, "run_times": {"this_property": ["r²SCAN+rVV10 single point with electric field gradients, 2 runs (8 atoms): 20 s (960 k-points) and 35 s (1,936 k-points) on 16 vCPUs (AMD EPYC).", "r²SCAN+rVV10 single point (8 atoms, 420 k-points): 17 s on 16 vCPUs (AMD EPYC).", "Together these used 19 vCPU-minutes."]}}